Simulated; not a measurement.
{"formula": "Au5Ge", "space_group": "C2", "property": "electric field gradients and quadrupole couplings", "method": {"name": "r²SCAN", "program": "dft", "known_error": "These runs use's own PAW data, which differ from the ground state's."}, "notes": ["The gradients are for atoms at rest. Vzz is the tensor's principal value of largest size. A coupling is the size of eQVzz/h, for the isotope's tabulated quadrupole moment Q (Stone, IAEA, INDC(NDS)-0833, 2021). A site's number counts its element's sites in the structure's order.", "Spin–orbit coupling is left out, which can move the gradients at and beside Au. In our tests it moved some heavy elements' by next to nothing, and Bi's in Bi₂Se₃ by over half."], "caution": "Some of these results are doubtful; see the notes after them.", "structure": {"cell": {"a": 8.644, "b": 5.071, "c": 5.615, "beta": 120.73}, "sites": [["Au", "2a", 0, 0, 0], ["Au", "4c", 0.167, 0.5028, 1.0016], ["Au", "4c", 0.1705, 0.6667, 0.5065], ["Ge", "2b", 0, 0.1918, 0.5]], "relaxed_in": "r²SCAN", "starting_structure": "a calculated one from the Alexandria database"}, "values": {"sites": {"Au1": {"Vzz_1e21_V_per_m2": 10.5, "asymmetry": 0.24, "Vzz_axis": "at 68° to its shortest bond (to Au)", "isotope": "197Au", "quadrupole_coupling_size_MHz": 138, "highest_NQR_line_MHz": 69.7}, "Au2": {"Vzz_1e21_V_per_m2": 9.72, "asymmetry": 0.07, "Vzz_axis": "at 77° to its shortest bond (to Au)", "isotope": "197Au", "quadrupole_coupling_size_MHz": 129, "highest_NQR_line_MHz": 64.3}, "Au3": {"Vzz_1e21_V_per_m2": -7.83, "asymmetry": 0.2, "Vzz_axis": "at 90° to its shortest bond (to Ge)", "isotope": "197Au", "quadrupole_coupling_size_MHz": 104, "highest_NQR_line_MHz": 52.1}, "Ge": {"Vzz_1e21_V_per_m2": null}}}, "ground_state": {"method": "r²SCAN", "program": "dft", "energy_above_hull_meV_per_atom": 86, "magnetic_order": "none"}, "notes_on_the_results": {"notes": ["In 10²¹ V/m², Vzz comes out as +0.26 (asymmetry 0.59) at Ge. That isn't given as a value, since it changes much with the k-points.", "At Au3, a coarser mesh of k-points changes the gradient by 6%.", "By Löwdin's projections in the DFT code, Au1's d orbitals hold 9.75 electrons, and dxy + dx²−y² − (dxz + dyz)/2 − dz² is +0.02, with z along the axis of Vzz; Au2's d orbitals hold 9.74 electrons, and dxy + dx²−y² − (dxz + dyz)/2 − dz² is +0.03, with z along the axis of Vzz; Au3's d orbitals hold 9.72 electrons, and dxy + dx²−y² − (dxz + dyz)/2 − dz² is −0.04, with z along the axis of Vzz. These counts move charge from anions to cations, so they compare only between sites with like neighbours, and to about 0.03 electron. A positive imbalance makes Vzz more positive, but uneven p orbitals, which aren't counted, often outweigh it.", "The gradient at Au1, Au2 and Au3 is less sure than the known error says. Those of linear gold(I) were 11 to 38% too small, and those of square-planar gold(III) up to 1.9 mm/s off, most of all where the measured one is near zero."]}, "run_times": {"this_property": ["r²SCAN single point with electric field gradients (6 atoms, 3,840 k-points): 1.9 min on 16 vCPUs (Intel Xeon).", "r²SCAN single point with electric field gradients on a coarser k-mesh as a check (6 atoms, 1,859 k-points): 61 s on 4 vCPUs (Intel Xeon).", "r²SCAN single point (6 atoms, 900 k-points): 64 s on 4 vCPUs (AMD EPYC).", "Together these used 38 vCPU-minutes."]}}